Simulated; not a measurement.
{"formula": "Nb2MoSe2S4", "space_group": "Cm", "property": "band gap", "method": {"name": "HSE06, without phonons or spin–orbit coupling", "program": "dft", "known_error": "In our tests HSE06 left no gap in two magnets that are measured to have one of about 1 eV or more."}, "notes": ["The calculation keeps the crystal's symmetry, so it could miss a gap that needs orbitals or charges to order, or atoms to pair.", "Spin–orbit coupling, which is left out, can open a gap in a partly filled 4d or 5d shell.", "An atomic sphere holds only a third to three quarters of a 4d or 5d ion's spin."], "caution": "The crystal's structure or ground state is in some doubt; see the notes after the results.", "structure": {"cell": {"a": 5.771, "b": 3.328, "c": 18.847, "beta": 95.9}, "sites": [["Nb", "2a", 0, 0, 0], ["Nb", "2a", 0.4358, 0, 0.3295], ["Mo", "2a", 0.2168, 0, 0.6629], ["Se", "2a", 0.8541, 0, 0.5751], ["Se", "2a", 0.9131, 0, 0.7507], ["S", "2a", 0.0761, 0, 0.2462], ["S", "2a", 0.1318, 0, 0.4129], ["S", "2a", 0.304, 0, 0.9165], ["S", "2a", 0.3597, 0, 0.0832]], "relaxed_in": "r²SCAN+rVV10", "starting_structure": "a calculated one from the Alexandria database"}, "values": {"band_gap_eV": 0.0, "sizes_of_the_largest_moments_within_atomic_spheres_μB": {"Nb": 0.49}}, "ground_state": {"method": "r²SCAN+rVV10", "program": "dft", "energy_above_hull_meV_per_atom": 12, "band_gap_eV": 0.0, "magnetic_order": "antiferromagnetic"}, "notes_on_the_results": {"notes": ["The bands touch, cross or nearly do, so any gap is under 0.05 eV.", "The band edges aren't followed once the gap has closed, so how far the bands overlap or have crossed is unknown.", "The remaining notes are on the crystal's structure and ground state.", "The crystal's structure is within 0.1 Å of space group R3m.", "The crystal's relaxation began in space group P3m1 with 9 atoms in the primitive cell, and didn't keep that symmetry.", "DFT often gives a metal weak moments that the real one lacks, so this one's may not be real."]}, "run_times": {"this_property": ["HSE06 single point with band energies, 2 runs (36 atoms, 20 k-points, bands at 9 k-points, spin-polarised): 5.9 to 7.3 min each on 32 vCPUs.", "PBEsol+U single point, 5 runs (36 atoms, 10 k-points, spin-polarised): 43 to 86 s each on 4 vCPUs (AMD EPYC), summing to 5.2 min.", "PBEsol+U search for the lowest filling of the orbitals (36 atoms, 10 k-points, spin-polarised, light settings): 9.5 min on 4 vCPUs (AMD EPYC).", "Together these used 8.0 vCPU-hours."]}}